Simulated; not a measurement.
{"formula": "In7AlAs8", "space_group": "F-43m", "property": "surface energy and band edges", "of": {"face": "(3 1 1)", "terminations": ["4 As, with In3Al at 0.45 Å beneath it as cut", "4 In, with As at 0.36 Å beneath it as cut"]}, "method": {"name": "r²SCAN+rVV10 on a slab", "program": "dft"}, "notes": ["The cut breaks 9.1 In–As (2.61 to 2.64 Å) and 0.8 Al–As (2.50 Å) bonds per nm², for the two new faces together.", "The slab's two sides differ, so its energy and stress are their means, and any pair of numbers is in the order of the terminations.", "The slab is bare and stoichiometric. A learned potential (PET-OMat) chose its cut."], "caution": "Some of these results are doubtful; see the notes after them.", "values": {"mean_surface_energy_J_per_m2": null, "ionisation_energy_eV": null, "electron_affinity_eV": null}, "structure": {"cell": {"a": 12.055}, "sites": [["In", "4a", 0, 0, 0], ["In", "24g", 0.0007, 0.25, 0.25], ["Al", "4b", 0.5, 0.5, 0.5], ["As", "16e", 0.3804, 0.3804, 0.3804], ["As", "16e", 0.875, 0.875, 0.875]], "relaxed_in": "r²SCAN+rVV10", "starting_structure": "an ordered model of a disordered alloy, made by putting other elements into a structure from the Materials Project or the Crystallography Open Database and relaxing it with the learned potential PET-OMat", "slab": {"atoms": 80, "thickness_A": 18.2, "surface_cell": {"a": 8.52, "b": 14.76, "gamma": 106.8}}}, "ground_state": {"method": "r²SCAN+rVV10", "program": "dft", "energy_above_hull_meV_per_atom": 8, "magnetic_order": "none"}, "notes_on_the_results": {"notes": ["As cut, the slab has an electric field inside, from a polar cut or from charge that passes between its sides, and it wasn't relaxed. Another termination of this face needn't have one. Such a field tilts a slab's levels, and makes its energy depend on its thickness. So its figures are unreliable, and none is given as a value.", "The remaining notes are on the crystal's structure and ground state.", "In r²SCAN+rVV10, a gap as narrow as this crystal's is often half the real one, or less."], "on_the_method": {"known_error": "None applies, since it gives no value."}}, "run_times": {"this_property": ["The learned potential PET-OMat, first guess at the structure, which DFT may not use (16 atoms): 7 s on 4 vCPUs (AMD EPYC).", "The learned potential PET-OMat, screening and relaxations of candidate slabs, 4 runs (at most 128 atoms): from 92 s (1 face) to 3.8 min (7 faces) on 16 vCPUs (AMD EPYC), summing to 9.3 min.", "r²SCAN+rVV10 single point, 19 runs: from 21 s (32 atoms, 16 k-points, cell with vacuum) to 6.5 min (96 atoms, 28 k-points, cell with vacuum) on 16 vCPUs (AMD EPYC), summing to 40 min.", "r²SCAN+rVV10 single point, 5 runs: from 31 s (32 atoms, 4 k-points, cell with vacuum) to 52 s (16 atoms, 80 k-points) on 4 vCPUs (AMD EPYC), summing to 3.7 min.", "r²SCAN+rVV10 single point (160 atoms, 16 k-points, cell with vacuum): 11 min on 32 vCPUs (AMD EPYC).", "r²SCAN+rVV10 relaxation in a fixed cell, 4 runs (cell with vacuum): from 20 s (32 atoms, 9 k-points, 4 steps) to 1.7 min (80 atoms, 6 k-points, 5 steps) on 16 vCPUs (AMD EPYC), summing to 3.6 min.", "r²SCAN+rVV10 single point with band energies, 2 runs (cell with vacuum): 39 s (48 atoms, 16 k-points, bands at 11 k-points) and 3.3 min (80 atoms, 12 k-points, bands at 14 k-points) on 16 vCPUs (AMD EPYC).", "r²SCAN+rVV10 single point with band energies (16 atoms, 4×4×4 k-mesh, bands at 1 k-point): 15 s on 4 vCPUs (AMD EPYC).", "HSE06 single point (16 atoms, 4×4×4 k-mesh): 49 s on 16 vCPUs (AMD EPYC).", "HSE06 single point, 2 runs (4 k-points, cell with vacuum): 9.9 min (32 atoms) and 65 min (48 atoms) on 16 vCPUs (AMD EPYC).", "Together these used 41 vCPU-hours.", "These runs were for 6 cuts of its faces together."]}}